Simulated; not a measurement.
{"formula": "ScTiAu4Al2", "space_group": "P4/mmm", "property": "plasma frequency and Fermi velocity", "method": {"name": "r²SCAN", "program": "The DFT code and BoltzTraP2 26.3.1", "known_error": "In our tests on 28 metals, its plasma frequencies missed the measured ones by 13% in the median and were mostly too high, most of all in the magnets Fe and FeSn, at 1.7 and 2.6 times the measured."}, "notes": ["BoltzTraP2 interpolated the bands from 144 irreducible k-points. The sums over the Fermi surface are at 300 K, without spin–orbit coupling. The plasma frequency is Drude's, unscreened. All electrons are taken to have one mean free path λ, which isn't calculated. Correlations that make electrons heavier are left out."], "structure": {"cell": {"a": 4.57, "c": 6.512}, "sites": [["Sc", "1a", 0, 0, 0], ["Ti", "1d", 0.5, 0.5, 0.5], ["Au", "4i", 0, 0.5, 0.2595], ["Al", "1b", 0, 0, 0.5], ["Al", "1c", 0.5, 0.5, 0]], "relaxed_in": "r²SCAN", "starting_structure": "a calculated one from the Open Quantum Materials Database"}, "values": {"plasma_frequency_eV": 4.79, "rms_fermi_velocity_1e5_m_per_s": 7.05, "resistivity_times_mean_free_path_1e-16_ohm_m2": 15.6, "lowest_plasma_frequency_eV": 4.44, "highest_plasma_frequency_eV": 4.96, "resistivity_times_mean_free_path_along_best_axis_1e-16_ohm_m2": 14.9, "resistivity_times_mean_free_path_along_worst_axis_1e-16_ohm_m2": 17.2}, "ground_state": {"method": "r²SCAN", "program": "dft", "energy_above_hull_meV_per_atom": 41, "magnetic_order": "none"}, "notes_on_the_results": {"notes": ["The plasma frequency is 4.96 eV in the ab plane and 4.44 along c, with a root mean square of 4.79. On their own k-mesh, these sums have 0.30 states per eV and atom at the Fermi level.", "The resistivity times λ is 14.9 × 10⁻¹⁶ Ω m² in the ab plane and 17.2 along c, with a harmonic mean of 15.6."]}, "run_times": {"this_property": ["r²SCAN single point with band energies, 2 runs (8 atoms, 360 k-points): 14 s (bands at 60 k-points) and 15 s (bands at 144 k-points) on 4 vCPUs (Intel Xeon).", "r²SCAN single point with band energies (8 atoms, 360 k-points, bands at 320 k-points): 8 s on 16 vCPUs (AMD EPYC).", "BoltzTraP2, band interpolation and Boltzmann transport, 2 runs (8 atoms): 7 s (5 bands, 60 irreducible k-points) and 8 s (6 bands, 144 irreducible k-points) on 4 vCPUs (AMD EPYC).", "Together these used 5.1 vCPU-minutes."]}}